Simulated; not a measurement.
{"formula": "NiPd6Cu2", "space_group": "Fmmm", "property": "magnetocrystalline anisotropy and orbital moments", "method": {"name": "r²SCAN with spin–orbit coupling, in the projected form, by second variation, summed by tetrahedra", "program": "dft", "known_error": "On 20 ferromagnetic metals in our tests, given their measured structures and orders, it had the measured easy direction for 16 and the anisotropy constant within a factor of two for 10, but another order can reverse its sign. r²SCAN has no unique form for spins that can tilt. On 60 random magnets with small cells, in the DFT code but with smearing, older PAW data and coarser k-meshes, the spin–orbit part in its multicollinear form, which we trust less, differed from the projected form's by a median of 21%, and had the other sign for 6. In the projected form, second variation came within 10% of self-consistent runs for 56 of the 58 of those that had both."}, "notes": ["The anisotropy is for 0 K, and includes the dipolar energy. We haven't tested the orbital moments against measurements.", "An element's sites are numbered as they come in the structure.", "The remaining notes are on the crystal's structure and ground state.", "r²SCAN can give a metal moments that are too large, or that the real one lacks, and can choose the wrong order."], "caution": "The crystal's structure or ground state is in some doubt; see the notes after the results.", "values": {"anisotropy_constant_MJ_per_m3": 0.29, "anisotropy_energy_meV_per_magnetic_atom": 0.23, "easy_axis": "[1 −0.64 0.02]", "hard_axis": "[1 0.20 0.14]", "direction_is_clear_of_the_k_point_error": true, "spin_magnetisation_T": 0.19, "orbital_moments_μB": {"spins along [1 −0.64 0.02]": {"Ni": 0.069, "Pd1": 0.016, "Pd2": 0.017, "Cu": 0.002}, "spins along [−0.99 −0.17 1]": {"Ni": 0.069, "Pd1": 0.018, "Pd2": 0.015, "Cu": 0.002}}}, "structure": {"cell": {"a": 3.898, "b": 10.944, "c": 11.647}, "sites": [["Ni", "4a", 0, 0, 0], ["Pd", "8h", 0, 0.3429, 0], ["Pd", "16m", 0, 0.1583, 0.1658], ["Cu", "8i", 0, 0, 0.3318]], "relaxed_in": "r²SCAN", "starting_structure": "a calculated one from the Alexandria database"}, "ground_state": {"method": "r²SCAN", "program": "dft", "energy_above_hull_meV_per_atom": 2, "magnetic_order": "ferromagnetic", "kind_of_order_is_decided_in_this_method": false}, "notes_on_the_results": {"notes": ["Spin–orbit coupling is added to the collinear state by second variation. In r²SCAN the spin moments within atomic spheres are Ni 1.25, Pd1 0.16, Pd2 0.13, Cu 0.03 μB.", "The easiest direction is [1 −0.64 0.02]. Spins along [−0.99 −0.17 1] cost 0.226 meV per magnetic atom more, and along [1 0.20 0.14], the hardest, 0.241. The barrier between the first two is K = 0.291 MJ/m³, to within about 0.067 from the k-points and how they are summed. The order has less symmetry than the crystal, and these directions are for one of its domains.", "In meV per magnetic atom, the energy along [−0.99 −0.17 1] less that along [1 −0.64 0.02] is made of +0.119 from spin–orbit coupling in second variation with smearing, +0.105 from removing the smearing and +0.002 from the dipolar fields between the atoms (without a sample's shape). Half the change in each element's spin–orbit energy is Ni +0.037, Pd +0.047, Cu +0.004. That splits what two elements cause together equally between them, and would add up to the first part if second order were exact. The shares leave out what removing the smearing adds, so they are at best a rough guide to which element causes the anisotropy.", "Orbital moments are means over a site's atoms, projected on orthogonalised (Löwdin) atomic orbitals, in second variation, and positive where parallel to the atom's spin.", "The anisotropy field 2|K|/M would be 3.79 T and the hardness 3.13, but no field, magnetic hardness or energy product is given as a value where μ₀M is under 0.2 T.", "The dipolar part is summed over the spin density of the run without spin–orbit coupling. It leaves out each atom's field on itself, taking an atom to be all the points that lie nearest to it.", "In its projected form, r²SCAN sees the spin density only along the direction that is being tested, so a tilt of the spins away from that direction has no exchange field.", "The finest k-mesh has 4,860 points. The directions' energies are summed on it by tetrahedra, which have no smearing but converge more slowly with the k-mesh. The density, the spin and orbital moments and the elements' shares have a Gaussian smearing of 0.1 eV. The PAW data and the cutoff, of 528 eV, are the defaults of the DFT code.", "The remaining notes are on the crystal's structure and ground state.", "A distortion to a lower symmetry shifts atoms by up to 0.01 Å, which is averaged out in the structure that is given."]}, "run_times": {"this_property": ["r²SCAN single point (18 atoms, 180 k-points, spin-polarised): 68 s on 16 vCPUs (Intel Xeon).", "NumPy and SciPy, dipolar sum over the spin density: 5 s on 16 vCPUs (Intel Xeon).", "r²SCAN single point with force-theorem magnetic anisotropy, continued from the converged state, 2 runs (18 atoms, 180 k-points, spin-polarised): 14 min (1,440-point k-mesh for the non-self-consistent bands) and 38 min (4,860-point k-mesh for the non-self-consistent bands) on 16 vCPUs (Intel Xeon).", "Together these used 14 vCPU-hours."]}}